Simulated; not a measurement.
{"formula": "Ca3Mo2O7", "space_group": "Cc", "property": "surface energy and band edges", "of": {"face": "(1 0 0)", "terminations": ["O, with Ca at 0.22 Å beneath it as cut", "O, with Ca at 0.21 Å beneath it as cut"]}, "method": {"name": "r²SCAN+U (U = 2.7 eV on Mo) on a slab, with HSE06 for the band edges that are marked so", "program": "dft", "known_error": "Magnets with a gap are untested, and on ten faces of other crystals ionisation energies were on average 0.8 eV too low in r²SCAN and 0.4 eV off in HSE06, and up to 1.7 and 1.1 too low. No slab in those tests had a U."}, "notes": ["Those differ slightly, which adds to the error of any difference between the runs, and can by itself fail a check.", "The slab was started in the crystal's magnetic order, and no other was tried at the face.", "The moments are sizes, for each element's outermost atoms, however deep those lie. Each is within a sphere whose radius is about 0.4 of its atom's shortest bond, so a change in that bond at the face changes the value by that alone.", "The cut breaks 12.7 Ca–O (2.27 to 2.28 Å) bonds per nm², for the two new faces together.", "The slab's two sides differ, so its energy and stress are their means, and any pair of numbers is in the order of the terminations.", "In the slab's middle, the orbitals that have a U started from the crystal's own filling. Near its faces they went on from a thinner slab's, which had started from that too. The free atoms were slightly shaken. The outer ions' other fillings weren't searched, and one may lie lower.", "The slab is bare and stoichiometric. A learned potential (PET-OMat) chose its cut and starting positions, from which r²SCAN+U relaxed it, with its middle held. A reconstruction may have been missed.", "The remaining notes are on the crystal's structure and ground state.", "The gap in r²SCAN+U may be too narrow, but a U on Mo or W can also open a gap in a crystal that is really a metal.", "r²SCAN+U can choose the wrong magnetic order, or give one to a crystal that really has none.", "With a U, an order of the d orbitals can distort a crystal far more than it really does."], "caution": "Some of these results are doubtful; see the notes after them.", "structure": {"cell": {"a": 19.339, "b": 5.528, "c": 5.706, "beta": 90.16}, "sites": [["Ca", "4a", 0, 0.2342, 0], ["Ca", "4a", 0.1889, 0.2415, 0.8916], ["Ca", "4a", 0.3114, 0.2576, 0.3885], ["Mo", "4a", 0.1005, 0.2522, 0.4461], ["Mo", "4a", 0.3992, 0.2481, 0.9427], ["O", "4a", 0.0812, 0.0447, 0.7514], ["O", "4a", 0.1186, 0.4552, 0.1451], ["O", "4a", 0.1999, 0.164, 0.4788], ["O", "4a", 0.3001, 0.3379, 0.9808], ["O", "4a", 0.38, 0.0535, 0.6549], ["O", "4a", 0.4205, 0.4451, 0.2356], ["O", "4a", 0.4997, 0.1581, 0.9169]], "relaxed_in": "r²SCAN+U (U = 2.7 eV on Mo)", "starting_structure": "a calculated one from the Materials Project", "slab": {"atoms": 72, "thickness_A": 29.0, "surface_cell": {"a": 5.53, "b": 5.71, "gamma": 90.0}}}, "values": {"mean_surface_energy_J_per_m2": 0.91, "ionisation_energy_eV": [3.08, 2.97], "electron_affinity_eV": [1.6, 1.49], "ionisation_energy_hse06_eV": [2.95, 2.84], "electron_affinity_hse06_eV": [1.29, 1.18], "mean_tensile_surface_stress_averaged_over_directions_N_per_m": 0.6, "outer_atoms_move_out_from_slab_middle_A": [{"O": -0.03}, {"O": -0.03}], "moment_within_spheres_of_topmost_atoms_μB": [{"Mo": 1.02}, {"Mo": 1.02}], "their_moment_within_spheres_in_the_crystal_μB": [{"Mo": 1.05}, {"Mo": 1.05}]}, "ground_state": {"method": "r²SCAN+U", "program": "dft", "energy_above_hull_meV_per_atom": 10, "magnetic_order": "antiferromagnetic"}, "notes_on_the_results": {"notes": ["In HSE06 the crystal and the slab may have their open shells in different states, so its band edges are less sure.", "The remaining notes are on the crystal's structure and ground state.", "The crystal's relaxation began in space group Cmc2_1 with 24 atoms in the primitive cell, and didn't keep that symmetry."]}, "run_times": {"this_property": ["The learned potential PET-OMat, first guess at the structure, which DFT may not use (24 atoms): 16 s on 4 vCPUs (AMD EPYC).", "The learned potential PET-OMat, screening and relaxations of candidate slabs, 4 runs: from 3.0 min (at most 200 atoms, 1 face) to 6.5 min (at most 96 atoms, 15 faces) on 16 vCPUs, summing to 17 min.", "r²SCAN+U single point, 17 runs (spin-polarised): from 23 s (24 atoms, 40 k-points) to 6.3 min (144 atoms, 9 k-points, cell with vacuum) on 16 vCPUs (AMD EPYC), summing to 31 min.", "r²SCAN+U single point, 3 runs (spin-polarised): from 8.4 min (48 atoms, 360 k-points) to 70 min (144 atoms, 30 k-points, cell with vacuum) on 32 vCPUs, summing to 89 min.", "r²SCAN+U relaxation in a fixed cell, 9 runs (spin-polarised): from 31 s (24 atoms, 40 k-points, 6 steps) to 8.3 min (96 atoms, 4 k-points, cell with vacuum, 11 steps) on 16 vCPUs (AMD EPYC), summing to 28 min.", "r²SCAN+U single point with band energies, 4 runs (spin-polarised): from 19 s (24 atoms, 25 k-points, bands at 1 k-point) to 14 min (144 atoms, 9 k-points, bands at 14 k-points, cell with vacuum) on 16 vCPUs (AMD EPYC), summing to 24 min.", "HSE06 single point with band energies (24 atoms, 25 k-points, bands at 4 k-points, spin-polarised): 2.1 min on 16 vCPUs (AMD EPYC).", "PBEsol+U single point, 2 runs (24 atoms, 15 k-points, spin-polarised): 17 s each on 4 vCPUs (AMD EPYC).", "PBEsol+U search for the lowest filling of the orbitals (24 atoms, 15 k-points, spin-polarised, light settings): 85 s on 4 vCPUs (AMD EPYC).", "HSE06 single point with band energies (24 atoms, 25 k-points, bands at 5 k-points, spin-polarised): 8.0 min on 16 vCPUs (AMD EPYC).", "HSE06 single point, 2 runs (48 atoms, spin-polarised, cell with vacuum): 38 min (9 k-points) and 78 min (6 k-points) on 16 vCPUs.", "r²SCAN+U single point (72 atoms, 8 k-points, spin-polarised, cell with vacuum): 8.8 min on 16 vCPUs (AMD EPYC).", "r²SCAN+U single point (144 atoms, 4 k-points, spin-polarised, cell with vacuum): 12 min on 32 vCPUs (AMD EPYC).", "HSE06 single point, unfinished (96 atoms, 4 k-points, spin-polarised, cell with vacuum): 10 h on 32 vCPUs (AMD EPYC).", "Together these used 436 vCPU-hours.", "These runs were for 4 cuts of its faces together."]}}